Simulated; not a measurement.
{"formula": "La4YMg", "space_group": "P4/mmm", "property": "Bader charges", "method": {"name": "r²SCAN, with Bader's analysis of the density", "program": "our DFT code", "known_error": "In our tests on over 100 crystals, our DFT code's and VASP's mean charges of an element differed by 0.01 e in the median, and by about 0.3 e at most, in perchlorates, where our DFT code's match a calculation with all the electrons."}, "notes": ["Sites are numbered by element in the order of the structure's list, and are given only where an element's atoms differ by 0.05 e or more.", "A Bader charge is not an oxidation state: in a salt it's usually smaller, and in an alloy it also counts how the atoms share the space.", "Our own script averages the atoms' charges, and gives any maximum of the density on a bond between two like atoms of a non-metal or metalloid to those atoms.", "Electrons between the atoms, as in an electride, count as an atom's unless the density has a maximum there.", "The remaining notes are on the crystal's structure and ground state.", "r²SCAN can give a metal moments that are too large, or that the real one lacks, and can choose the wrong order."], "structure": {"cell": {"a": 3.804, "c": 14.633}, "sites": [["La", "2g", 0, 0, 0.3509], ["La", "2h", 0.5, 0.5, 0.1765], ["Y", "1a", 0, 0, 0], ["Mg", "1d", 0.5, 0.5, 0.5]], "relaxed_in": "r²SCAN", "starting_structure": "a calculated one from the Alexandria database"}, "values": {"mean_charges_e": {"La": 0.16, "Y": -0.03, "Mg": -0.59}, "charges_of_unlike_sites_e": {"La1": 0.28, "La2": 0.03}, "mean_basin_volumes_Å3": {"La": 36.3, "Y": 36.2, "Mg": 30.2}}, "ground_state": {"method": "r²SCAN", "program": "our DFT code", "energy_above_hull_meV_per_atom": 25, "magnetic_order": "ferromagnetic"}, "run_times": {"this_property": ["Our DFT code, r²SCAN single point with Bader charges (6 atoms, 648 k-points, spin-polarised): 82 s on 4 vCPUs (AMD EPYC)."]}}